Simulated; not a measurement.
{"formula": "Ag5VO4F2", "space_group": "Amm2", "property": "spontaneous polarisation and its reversal", "method": {"name": "r²SCAN, with a search for a non-polar structure from which the Berry phase could be followed, at 0 K", "program": "The DFT code, with our own scripts for that search", "known_error": "In our tests on eight crystals a second program repeated the reference's energy within about 4 meV per atom, but those references all had sound paths to their crystals, and lay less than 200 meV per atom above them."}, "notes": ["The reference was relaxed with its symmetry held, and is given with its own axes, origin and order of sites.", "References were sought only in the crystal's primitive cell. An antipolar order that needs a larger cell wasn't tried, and could lie far lower, even below the crystal.", "The remaining notes are on the crystal's structure and ground state.", "r²SCAN puts Cu's and Ag's filled d levels too high, so such a compound's gap is typically 0.8 to 1.5 eV too narrow, and can close."], "caution": "Some of these results are doubtful; see the notes after them.", "structure": {"cell": {"a": 6.962, "b": 8.994, "c": 5.486}, "sites": [["Ag", "2a", 0, 0, 0], ["Ag", "8f", 0.2508, 0.1645, 0.3723], ["V", "2b", 0.5, 0, 0.8457], ["O", "4c", 0.3033, 0, 0.0364], ["O", "4e", 0.5, 0.1568, 0.6656], ["F", "4d", 0, 0.1875, 0.6635]], "relaxed_in": "r²SCAN", "starting_structure": "a calculated one from the Alexandria database"}, "values": {"spontaneous_polarisation_μC_per_cm2": null, "switching_barrier_upper_bound_meV_per_atom": null, "polar_well_depth_upper_bound_meV_per_atom": null, "ideal_switching_field_upper_bound_MV_per_cm": null, "reference_energy_above_the_crystal_meV_per_atom": 415, "reference_structure": {"space_group": "Cmmm", "cell": {"a": 5.457, "b": 7.149, "c": 8.297}, "sites": [["Ag", "2a", 0, 0, 0], ["Ag", "8n", 0, 0.3171, 0.2586], ["V", "2d", 0, 0, 0.5], ["O", "4f", 0.25, 0.25, 0.5], ["O", "4k", 0, 0, 0.2912], ["F", "4e", 0.25, 0.25, 0]]}}, "ground_state": {"method": "r²SCAN", "program": "dft", "energy_above_hull_meV_per_atom": 24, "magnetic_order": "none"}, "notes_on_the_results": {"notes": ["No polarisation or barrier is given. The reference is a non-polar structure halfway to the reversed crystal, but it has no gap, or one under 0.15 eV, in r²SCAN (whose gaps are usually too narrow). Each atom is taken straight to a nearby place of its kind in the reversed copy, so routes on which a group turns far, and most on which layers slide, aren't tried.", "The reference lies so high that it says little of how firmly the crystal is polar, and no depth is given for the polar well.", "The search went on to far references, which take a large shear, or a shift of over 1.2 Å for some atom or 0.56 Å as a root mean square, but any that DFT was given couldn't be relaxed, or changed too far as it relaxed."]}, "run_times": {"this_property": ["r²SCAN relaxation, 2 runs (12 atoms, 60 k-points): 23 s (12 steps) and 35 s (18 steps) on 4 vCPUs (AMD EPYC).", "r²SCAN relaxation, 2 runs (12 atoms, 288 k-points): 9 s (6 steps) and 10 s (4 steps) on 16 vCPUs (AMD EPYC).", "r²SCAN single point (12 atoms, 576 k-points): 9 s on 16 vCPUs (Intel Xeon).", "r²SCAN single point (12 atoms, 486 k-points): 23 s on 4 vCPUs (AMD EPYC).", "Together these used 13 vCPU-minutes."]}}